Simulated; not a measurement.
{"title": "Selective deposition: RuO₄ [ruthenium tetroxide] on a layer of the inhibitor aniline on bare Ru(0001)", "layer": {"each_molecule_binds_by": "aniline → C₆H₆N* + ½ H₂", "molecules_in_the_full_cell": 3, "molecules_per_nm2": 1.9, "note": "The layer is taken as given here, whether or not it would form and last at a process's temperature."}, "notation": "A star marks what is bound to the surface, and an inhibitor's group is written as its formula in square brackets.", "series": [{"series": "Selective deposition: RuO₄ [ruthenium tetroxide] on a layer of aniline on each surface", "what_changes": "the surface"}, {"series": "Selective deposition: each precursor on a layer of aniline on bare Ru(0001)", "what_changes": "the precursor"}, {"series": "Selective deposition: RuO₄ [ruthenium tetroxide] on a layer of each inhibitor on bare Ru(0001)", "what_changes": "the inhibitor"}], "method": {"slab": "The slab was cut from the bulk crystal, with 4 atomic layers. The lowest 2 are held at the bulk's places. Its pattern was then repeated in a wider cell. Learned potentials proposed the layer's packing. For this record DFT relaxed all but the 50 held atoms of the slab's 139 (Ru₁₀₀C₁₈H₁₈N₃), in a periodic cell of 13.49 by 13.49 Å at 120° (1.57 nm²) that is 22.5 Å high. Those atoms and that height are the full layer's.", "dft": "Plane-wave PAW DFT, with a cutoff of 540 eV (around which the plane waves fade out), a 2×2 mesh of k-points shifted from Γ by 0.5 and 0.5 of a step, Gaussian smearing of 0.2 eV and a dipole correction. Each gas is one molecule in a box, at the same cutoff. Structures were converged on r²SCAN+rVV10's own forces, to 0.05 eV/Å, or at worst 0.1, unless a doubt says otherwise, by our optimiser, in which a learned potential only chooses the next point. Each energy is then a single point with a search for lower electronic states, magnetic ones included. The values in optB88-vdW and rev-vdW-DF2 are such single points on r²SCAN+rVV10's structures, and not those methods' own minima or saddles.", "search": "The structures were proposed by the potential PET-MAD (PET-MAD-S 1.6, learned from r²SCAN without spin), with D3(BJ) added. For binding, the whole precursor was dropped on the layer from up to 32 starts, and the lowest were briefly annealed with the layer. A reaction's own start counts as bound too, unless the potential's way in to it has a hump that would hinder it. A lower start behind such a hump is noted, or listed as a reaction if it binds by over 1.8 eV. Each search's energies count from the lowest, in DFT, of a few forms of the layer alone, among them any lower one that it had itself made. These reactions were searched, unless a note says otherwise: the sort that is fastest on the clean face and up to two others, at the roomiest places that the layer leaves, and the likeliest of a few sorts of attack on the inhibitor. For each, the precursor was lowered into the layer from up to 32 starts, held with its bonds half made, and annealed. The lowest structures were climbed to saddles, or scanned along those bonds. Where the top was low, the precursor was also drawn back out by stages, to look for a higher point on its way in. DFT then converged the best path's top and its products, but didn't follow the path between them. A saddle has a negative curvature in DFT along the reacting bonds, and may have soft unstable motions besides. Where none was reached, the top is a structure that springs held, without the springs' energy, which can lie above or below the true saddle. Where the way in has a top too, the values are for the one whose free energy at 500 K is estimated to be higher, and each rate takes whichever is higher by its own method and temperature. A second learned potential also annealed some of the best structures, and its structure is used where DFT found that clearly lower. A lower pose or path, or another reaction altogether, may exist.", "warnings": "The optimiser's points go through the program's interface for dynamics, which can warn of a trajectory's energy whenever the search jumps to an unrelated structure. A real change of electronic state at a given structure shows against its single point, and is then listed as a doubt.", "states": "All of these are r²SCAN+rVV10's, unless a key names another method. An atom's number is its place in the cell, and a bonded neighbour is any atom within about 1.3 times the sum of the covalent radii, which at a saddle can be a mere contact. Energies count from the surface before the step, with any arriving gas far away. Atoms' moments are Hirshfeld's. The dipole is the whole cell's, and is positive where its positive end is on top. The room above a site is the mean distance to the inhibitors' nearest heavy atom from points 1.5, 3 and 4.5 Å above it, each counted up to 6 Å. Positions are those of the precursor and the atoms that hold it, with the vacuum along +z.", "rates": "Rates are by transition-state theory, from each named method's energies on r²SCAN+rVV10's structures, with a value for each temperature. The spread is the range of the methods' logarithms. rev-vdW-DF2 and optB88-vdW are close kin, so their agreement shows little. Gases are ideal, with their translation, rigid rotation, symmetry number and spin. Vibrations from the clean face are r²SCAN+rVV10's harmonic ones for the same sort of state without the inhibitor, so they leave out any entropy that crowding takes. Estimated vibrations come from a rule of ours, which turns a gas's rigid motions into soft vibrations and is fitted to calculated ones, so their prefactors are only typical ones. On 919 calculated states, most of them outside that fit, it misses the free energy's thermal part by 12% on average (about 13-fold in a rate at 280 °C), and by far more with bulky ligands, so it's shifted to match a like calculated state where there is one. Every site is taken to cover 0.2 nm², to match the calculated one, to ignore its neighbours and to trap each molecule that strikes it while it's empty. Desorption follows from that by detailed balance. “At once” marks a constant over kT/h, about 10¹³ s⁻¹, where this theory fails and no spread is given. A reaction's rate is how fast an unreacted site is converted for good, if that were its only reaction. A product can fall back until its by-product leaves, or until a further step uses it up, which is assumed to take a second. Only the time that a site spends unreacted is counted, so a rate can exceed that step's. A reaction with no barrier, whose product lies below the bound molecule, is taken straight from the gas, with no wait as that molecule, so its rate is an upper limit. The rate includes the wait for a molecule, so it can't exceed the collisions, and methods that all reach that limit may still differ on the barrier. Tunnelling, other conformers and a weakly bound molecule's free gliding are left out, so the spread isn't the whole error. These are single steps on an ideal face, and not rates of growth."}, "known_errors": ["This method's transition states missed our check against measurements: r²SCAN+rVV10 put 18 of 19, mostly of small molecules on silicon and metals, lower against the gas than experiments do, and was off by 0.38 eV on average (76% of their mean size, or 3.7 decades in a rate at 250 °C), and rev-vdW-DF2 by 0.30 eV (59%). A second check judged r²SCAN+rVV10's mean errors by pass marks that we fixed beforehand. Its measurements are mostly of small molecules, and its desorptions mostly of weakly bound ones, near 200 K. The 55 free-energy barriers to desorption from metals were 22% off, mostly too high, which passes, but is no better than guessing one value for all (rev-vdW-DF2 was 30% off, mostly too low, and misses). Without Au and Ag r²SCAN+rVV10's error is 32%, which would miss. The 31 on bare oxides and graphite were 18% off, which passes (rev-vdW-DF2 was 29% off, and misses). The 20 prefactors of desorption were 1.5 decades off, mostly too high, which only just passes, but is no better than guessing one value for all. The 16 free-energy barriers to a first reaction on metals were 26% off, mostly too low, which misses (rev-vdW-DF2 was 26% off, mostly too low, and misses). The 14 free-energy barriers to a layer's decomposition on metals were 51% off, mostly too high, which misses, and is no better than guessing one value for all (rev-vdW-DF2 was 50% off, and misses). The worst was four times too high, in a perfect layer that left its fragments no free site, and 3 more layers gave no value. The 10 chances that a precursor reacts at a collision were 4.2 decades off, too high in 8, which misses, and is no better than guessing one value for all (rev-vdW-DF2 was 4.0 decades off, too high in 8, and misses). About half of those references are our estimates from the dose that saturates a face, whereas the calculation is for its best site. The 12 chances that H₂ or CH₄ reacts at a collision with a metal were 1.6 decades off, too high in 12, which passes (rev-vdW-DF2 was 1.0 decades off, too high in 10, and passes). The 43 full layers' densities were 27% off, which misses. On metals the outcome was right for 42 of 43 molecules that react on heating, and 18 of 27 that leave whole, which misses. Another 5 of its slowest cases hadn't ended. No rate was checked for a precursor of Mo, Ru or Hf, on a native oxide, or for any precursor on a layer.", "The layer is one packing in a small periodic cell, on an ideal slab, and a missing molecule repeats in every cell. A real layer has a range of gaps, and boundaries and dirt, and can spread aside to make room. A co-reactant can also change it, as by hydrolysing a silane's remaining ligands. So these numbers don't say whether a real film grows. No barrier in a layer has been checked against a measurement.", "Forty cases on layers were searched again, from another seed and with twice the effort. In r²SCAN+rVV10, 76 bound states moved by 0.06 eV on average (5% of the binding), and three were lower by 0.2 to 0.9 eV. 126 reactions' tops moved by 0.15 eV (13% of their mean distance from the gas's level): 12 were lower by 0.2 to 1.3 eV, and 14 higher by 0.2 to 1.0. So the fastest rate at 250 °C moved over a hundredfold on 17 of 75 faces. Both searches share their potentials and their rules for sites, and can miss the same path.", "Outside the rates, energies are electronic ones, extrapolated to no smearing, with no zero-point, thermal or entropy terms and no spin–orbit coupling. They hold for this slab and coverage, and the slab's size wasn't varied for this case.", "These are calculated steps on ideal slabs, and no forecast of whether or where a film grows, even where the methods agree. A rule that we built on such steps called 22 of 50 published cases of selective deposition rightly (44%), where always saying “no selectivity” gets 25."], "on_the_full_layer": {"the_layer_alone": {"room_above_the_roomiest_site_Å": 3.2, "work_function_eV": 3.72, "dipole_e_Å": 1.22}, "binding": {"value": {"quantity": "adsorption energy of the whole precursor, which is negative where it binds", "eV": {"r²SCAN+rVV10": -4.75, "optB88-vdW": -4.22, "rev-vdW-DF2": -4.12}, "agreement": "The slab's 3 methods with dispersion agree on the sign, and span 0.63 eV, or 13% of r²SCAN+rVV10's value."}, "held_by": "bonding of its O to the face's Ru, bonding of its Ru to the face's Ru and hydrogen bonding of its O to an inhibitor's H", "shortest_distances_Å": {"its O to the face's Ru": 1.93}, "height_of_its_Ru_above_the_undisturbed_layer's_highest_heavy_atom_Å": 0.3, "bader_charge_of_the_bound_molecule_e": -1.76}, "reactions": [{"sort": "scission of its Ru–O bond", "equation": "RuO₄ → RuO₃* + O*", "outcome": "The learned potential found no barrier to the change of bonds, and DFT didn't test that.", "values": [{"quantity": "reaction energy with all the products on the surface, from the layer and the gas apart", "eV": {"r²SCAN+rVV10": -6.0, "optB88-vdW": -5.32, "rev-vdW-DF2": -5.26}, "agreement": "The slab's 3 methods with dispersion agree on the sign, and span 0.74 eV, or 12% of r²SCAN+rVV10's value."}], "states": [{"state": "the products on the surface", "energy_eV": -6.0, "lengths_Å": {"Ru140–O141": 2.79, "O141–Ru76": 2.0}, "height_of_its_Ru_above_the_undisturbed_layer's_highest_heavy_atom_Å": 0.1, "bonded_neighbours_Å": {"Ru76": "O141 2.00, 9 Ru at 2.56 to 2.76", "Ru140": "O143 1.69, O144 1.83, O142 1.83, Ru97 2.53, Ru98 2.86, Ru77 3.02", "O141": "Ru96 1.98, Ru76 2.00, Ru97 2.04"}, "bader_charges_e": {"Ru76": 0.28, "Ru140": 1.47, "O141": -0.92}, "work_function_eV": 4.19, "dipole_e_Å": 0.8}], "positions_Å": {"the products on the surface": "Ru76 12.18 0.80 12.32; Ru77 9.42 0.81 12.38; Ru96 13.52 -1.56 12.31; Ru97 10.81 -1.60 12.41; Ru98 8.07 -1.60 12.34; Ru140 9.71 -1.16 14.65; O141 12.25 -0.75 13.59; O142 8.03 -1.82 14.32; O143 10.66 -1.93 15.82; O144 9.58 0.64 14.36"}}, {"sort": "the reaction of a pose as DFT relaxed it", "equation": "RuO₄ → its products* (Ru–O parted)", "outcome": "A pose that the learned potential had reached from the gas, with springs keeping the precursor whole, reacted as DFT relaxed it. No barrier before that pose was searched for.", "values": [{"quantity": "reaction energy with all the products on the surface, from the layer and the gas apart", "eV": {"r²SCAN+rVV10": -6.0, "optB88-vdW": -5.32, "rev-vdW-DF2": -5.26}, "agreement": "The slab's 3 methods with dispersion agree on the sign, and span 0.74 eV, or 12% of r²SCAN+rVV10's value."}], "states": [{"state": "the products on the surface", "energy_eV": -6.0, "height_of_its_Ru_above_the_undisturbed_layer's_highest_heavy_atom_Å": 0.1, "bonded_neighbours_Å": {"Ru140": "O141 1.69, O144 1.83, O143 1.83, Ru97 2.53, Ru98 2.86, Ru77 3.01"}, "bader_charges_e": {"Ru140": 1.47}, "work_function_eV": 4.19, "dipole_e_Å": 0.8}]}], "not_searched": ["No further reaction was searched, since in the learned potential the precursor reacts freely with the face itself."], "note_on_the_rates": "The bound precursor hardly leaves at these temperatures, so its metal is taken up however slowly it then reacts.", "rates": {"celsius": [150, 250, 350], "gas_pressure_Pa": 10, "log10_collisions_with_a_site_per_second": [4.3, 4.3, 4.2], "the_whole_molecule": {"vibrations": "estimated", "entropy_of_adsorption_J_per_mol_K_at_250_C_and_1_bar": -175, "desorption": {"log10_prefactor_per_second_at_250_C": 17.2, "arrhenius_activation_energy_eV_at_250_C": {"r²SCAN+rVV10": 4.7, "rev-vdW-DF2": 4.07, "optB88-vdW": 4.17}, "log10_rate_constant_per_second": {"r²SCAN+rVV10": [-38.8, -28.1, -20.8], "rev-vdW-DF2": [-31.3, -22.0, -15.7], "optB88-vdW": [-32.5, -22.9, -16.5], "spread": [7.5, 6.1, 5.1]}}, "log10_share_of_sites_taken_if_it_did_not_react": {"r²SCAN+rVV10": [0.0, 0.0, 0.0], "rev-vdW-DF2": [0.0, 0.0, 0.0], "optB88-vdW": [0.0, 0.0, 0.0], "spread": [0.0, 0.0, 0.0]}}, "reactions": [{"equation": "RuO₄ → RuO₃* + O*", "note": "No barrier was found on the path to its product, so its rate is an upper limit.", "vibrations": "from the clean face and estimated", "log10_chance_that_a_colliding_molecule_reacts_before_it_leaves": {"r²SCAN+rVV10": [0.0, 0.0, 0.0], "rev-vdW-DF2": [0.0, 0.0, 0.0], "optB88-vdW": [0.0, 0.0, 0.0], "spread": [0.0, 0.0, 0.0]}, "log10_rate_per_site_per_second_if_it_were_the_only_reaction": {"r²SCAN+rVV10": [4.3, 4.3, 4.2], "rev-vdW-DF2": [4.3, 4.3, 4.2], "optB88-vdW": [4.3, 4.3, 4.2], "spread": [0.0, 0.0, 0.0]}}, {"equation": "RuO₄ → its products* (Ru–O parted)", "note": "No barrier was found on the path to its product, so its rate is an upper limit.", "vibrations": "estimated", "log10_rate_per_site_per_second_if_it_were_the_only_reaction": {"r²SCAN+rVV10": [4.3, 4.3, 4.2], "rev-vdW-DF2": [4.3, 4.3, 4.2], "optB88-vdW": [4.3, 4.3, 4.2], "spread": [0.0, 0.0, 0.0]}}]}}, "on_the_layer_with_one_molecule_missing": {"the_layer_alone": {"room_above_the_roomiest_site_Å": 4.9, "work_function_eV": 4.07, "dipole_e_Å": 0.94}, "binding": {"value": {"quantity": "adsorption energy of the whole precursor, which is negative where it binds", "eV": {"r²SCAN+rVV10": -4.7, "optB88-vdW": -4.22, "rev-vdW-DF2": -4.11}, "agreement": "The slab's 3 methods with dispersion agree on the sign, and span 0.59 eV, or 13% of r²SCAN+rVV10's value."}, "held_by": "bonding of its O to the face's Ru and hydrogen bonding of its O to an inhibitor's H", "shortest_distances_Å": {"its O to the face's Ru": 1.95}, "height_of_its_Ru_above_the_undisturbed_layer's_highest_heavy_atom_Å": 0.6, "bader_charge_of_the_bound_molecule_e": -1.47}, "reactions": [{"sort": "scission of its Ru–O bond", "equation": "RuO₄ → RuO₃* + O*", "outcome": "DFT converged a saddle. On the way in between the inhibitors, the potential found no hump that lay above both its own top of the reaction and a level 1.1 eV under the gas. That top lies below the bound precursor, so no barrier from there was found.", "doubts": ["Some of these results are doubtful; see the notes after them."], "values": [{"quantity": "energy of the saddle, from the layer and the gas apart", "eV": {"r²SCAN+rVV10": -5.36, "optB88-vdW": -4.7, "rev-vdW-DF2": -4.64}, "agreement": "The slab's 3 methods with dispersion agree on the sign, and span 0.72 eV, or 13% of r²SCAN+rVV10's value."}, {"quantity": "that top less the same reaction's on the clean face, each from its own reactants apart, in its own cell and at its own best site, which needn't be the same one", "eV": {"r²SCAN+rVV10": -0.1, "optB88-vdW": -0.14, "rev-vdW-DF2": -0.1}, "agreement": "The slab's 3 methods with dispersion agree on the sign, and span 0.04 eV, about a value near zero."}, {"quantity": "reaction energy with all the products on the surface, from the layer and the gas apart", "eV": {"r²SCAN+rVV10": -5.56, "optB88-vdW": -4.86, "rev-vdW-DF2": -4.78}, "agreement": "The slab's 3 methods with dispersion agree on the sign, and span 0.78 eV, or 14% of r²SCAN+rVV10's value."}], "notes": ["In optB88-vdW the atoms' moments differ much from r²SCAN+rVV10's in the products on the surface.", "In rev-vdW-DF2 the atoms' moments differ much from r²SCAN+rVV10's in the products on the surface."], "states": [{"state": "the reaction's top", "energy_eV": -5.36, "lengths_Å": {"Ru127–O131": 2.33, "O131–Ru85": 2.04}, "height_of_its_Ru_above_the_undisturbed_layer's_highest_heavy_atom_Å": 0.0, "bonded_neighbours_Å": {"Ru85": "O128 2.04, O131 2.04, 10 Ru at 2.56 to 2.91", "Ru127": "O129 1.68, O128 2.00, O130 2.02, O131 2.33, Ru76 2.39, Ru81 2.90, Ru85 2.91", "O131": "Ru81 2.04, Ru85 2.04, Ru90 2.08, Ru127 2.33"}, "bader_charges_e": {"Ru85": 0.43, "Ru127": 1.36, "O131": -0.96}, "moments_muB": {"cell": 0.47, "Ru85": 0.0, "Ru127": 0.36, "O131": 0.0}, "work_function_eV": 4.38, "dipole_e_Å": 0.66}, {"state": "the products on the surface", "energy_eV": -5.56, "lengths_Å": {"Ru127–O131": 3.02, "O131–Ru85": 2.03}, "height_of_its_Ru_above_the_undisturbed_layer's_highest_heavy_atom_Å": 0.0, "bonded_neighbours_Å": {"Ru85": "O131 2.03, O128 2.07, 9 Ru at 2.55 to 2.84", "Ru127": "O129 1.69, O128 1.94, O130 1.94, Ru76 2.36", "O131": "Ru90 1.94, Ru81 2.03, Ru85 2.03"}, "bader_charges_e": {"Ru85": 0.44, "Ru127": 1.35, "O131": -0.91}, "moments_muB": {"cell": 0.68, "Ru85": -0.02, "Ru127": 0.57, "O131": 0.0}, "work_function_eV": 4.36, "dipole_e_Å": 0.68}], "notes_on_the_results": {"doubts": ["Its saddle wasn't followed down to the reactants and the products."]}}, {"sort": "the reaction of a pose as DFT relaxed it", "equation": "RuO₄ → its products* (Ru–O parted)", "outcome": "A pose that the learned potential had reached from the gas, with springs keeping the precursor whole, reacted as DFT relaxed it. No barrier before that pose was searched for.", "values": [{"quantity": "reaction energy with all the products on the surface, from the layer and the gas apart", "eV": {"r²SCAN+rVV10": -5.93, "optB88-vdW": -5.23, "rev-vdW-DF2": -5.2}, "agreement": "The slab's 3 methods with dispersion agree on the sign, and span 0.73 eV, or 12% of r²SCAN+rVV10's value."}], "states": [{"state": "the products on the surface", "energy_eV": -5.93, "height_of_its_Ru_above_the_undisturbed_layer's_highest_heavy_atom_Å": 0.1, "bonded_neighbours_Å": {"Ru127": "O131 1.69, O129 1.82, O130 1.83, Ru97 2.53, Ru98 2.86, Ru77 2.96"}, "bader_charges_e": {"Ru127": 1.48}, "work_function_eV": 4.51, "dipole_e_Å": 0.54}], "positions_Å": {"the products on the surface": "Ru76 12.17 0.90 12.35; Ru77 9.43 0.83 12.38; Ru96 13.54 -1.57 12.32; Ru97 10.80 -1.59 12.39; Ru98 8.07 -1.60 12.34; Ru127 9.72 -1.08 14.62; O128 12.25 -0.70 13.52; O129 9.58 0.72 14.35; O130 8.05 -1.75 14.32; O131 10.69 -1.86 15.76"}}], "not_searched": ["No further reaction was searched, since in the learned potential the precursor reacts freely with the face itself."], "note_on_the_rates": "The bound precursor hardly leaves at these temperatures, so its metal is taken up however slowly it then reacts.", "rates": {"celsius": [150, 250, 350], "gas_pressure_Pa": 10, "log10_collisions_with_a_site_per_second": [4.3, 4.3, 4.2], "the_whole_molecule": {"vibrations": "estimated", "entropy_of_adsorption_J_per_mol_K_at_250_C_and_1_bar": -185, "desorption": {"log10_prefactor_per_second_at_250_C": 17.7, "arrhenius_activation_energy_eV_at_250_C": {"r²SCAN+rVV10": 4.69, "rev-vdW-DF2": 4.1, "optB88-vdW": 4.2}, "log10_rate_constant_per_second": {"r²SCAN+rVV10": [-38.1, -27.4, -20.2], "rev-vdW-DF2": [-31.1, -21.7, -15.4], "optB88-vdW": [-32.4, -22.8, -16.3], "spread": [7.0, 5.7, 4.8]}}, "log10_share_of_sites_taken_if_it_did_not_react": {"r²SCAN+rVV10": [0.0, 0.0, 0.0], "rev-vdW-DF2": [0.0, 0.0, 0.0], "optB88-vdW": [0.0, 0.0, 0.0], "spread": [0.0, 0.0, 0.0]}}, "reactions": [{"equation": "RuO₄ → RuO₃* + O*", "vibrations": "from the clean face and estimated", "over_its_transition_state_from_the_bound_molecule": {"log10_rate_constant_per_second": {"r²SCAN+rVV10": ["at once", "at once", "at once"], "rev-vdW-DF2": ["at once", "at once", "at once"], "optB88-vdW": ["at once", "at once", "at once"]}}, "log10_rate_per_site_per_second_if_it_were_the_only_reaction": {"r²SCAN+rVV10": [4.3, 4.3, 4.2], "rev-vdW-DF2": [4.3, 4.3, 4.2], "optB88-vdW": [4.3, 4.3, 4.2], "spread": [0.0, 0.0, 0.0]}}, {"equation": "RuO₄ → its products* (Ru–O parted)", "note": "No barrier was found on the path to its product, so its rate is an upper limit.", "vibrations": "estimated", "log10_chance_that_a_colliding_molecule_reacts_before_it_leaves": {"r²SCAN+rVV10": [0.0, 0.0, 0.0], "rev-vdW-DF2": [0.0, 0.0, 0.0], "optB88-vdW": [0.0, 0.0, 0.0], "spread": [0.0, 0.0, 0.0]}, "log10_rate_per_site_per_second_if_it_were_the_only_reaction": {"r²SCAN+rVV10": [4.3, 4.3, 4.2], "rev-vdW-DF2": [4.3, 4.3, 4.2], "optB88-vdW": [4.3, 4.3, 4.2], "spread": [0.0, 0.0, 0.0]}}]}}, "run_times": ["annealing of the layer with the learned potential PET-MAD and D3(BJ), 2 runs (126 to 139 atoms): 431 to 497 s each on 16 vCPUs (AMD EPYC).", "search for the precursor's poses on the layer with the learned potential PET-MAD and D3(BJ), 2 runs (131 to 144 atoms): 495 to 621 s each on 16 vCPUs (Intel Xeon).", "search for the precursor's reaction in the layer with the learned potential PET-MAD and D3(BJ), 2 runs (131 to 144 atoms): 2,268 to 3,328 s each on 16 vCPUs (AMD EPYC).", "r²SCAN+rVV10 relaxation of a molecule in the DFT code, with the learned potential PET-MAD choosing the steps (5 atoms): 27 s on 8 vCPUs (AMD EPYC).", "r²SCAN+rVV10 single point of a molecule in the DFT code, with a search for lower electronic states (5 atoms): 35 s on 8 vCPUs (AMD EPYC).", "r²SCAN+rVV10 relaxation, with the learned potential PET-MAD choosing the steps, 8 runs (126 to 144 atoms): 87 to 1,608 s each on 16 vCPUs (AMD EPYC, Intel Xeon).", "anneals by molecular dynamics, and relaxations with a learned potential, and not DFT, 3 runs (131 to 144 atoms): 135 to 188 s each on one shared H100.", "r²SCAN+rVV10 single point, with a search for lower electronic states, 9 runs (126 to 144 atoms): 1,778 to 2,969 s each on 16 vCPUs (AMD EPYC).", "rev-vdW-DF2 single point, with a search for lower electronic states, 7 runs (126 to 144 atoms): 727 to 1,531 s each on 16 vCPUs (AMD EPYC).", "optB88-vdW single point, with a search for lower electronic states, 7 runs (126 to 144 atoms): 766 to 1,659 s each on 16 vCPUs (AMD EPYC).", "rev-vdW-DF2 single point of a molecule in the DFT code, with a search for lower electronic states (5 atoms): 14 s on 8 vCPUs (AMD EPYC).", "optB88-vdW single point of a molecule in the DFT code, with a search for lower electronic states (5 atoms): 13 s on 8 vCPUs (AMD EPYC).", "r²SCAN+rVV10 search for a saddle in the DFT code, with the learned potential PET-MAD choosing the steps (131 atoms): 1,290 s on 16 vCPUs (AMD EPYC).", "r²SCAN+rVV10 relaxation, with the learned potential PET-MAD choosing the steps (131 atoms): 1,074 s on 32 vCPUs (Intel Xeon).", "r²SCAN+rVV10 single point, with a search for lower electronic states (131 atoms): 628 s on 32 vCPUs (Intel Xeon).", "rev-vdW-DF2 single point, with a search for lower electronic states, 2 runs (131 atoms): 361 to 370 s each on 32 vCPUs (AMD EPYC, Intel Xeon).", "optB88-vdW single point, with a search for lower electronic states, 2 runs (131 atoms): 482 to 492 s each on 32 vCPUs (Intel Xeon)."]}